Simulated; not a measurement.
{"material": "amorphous SiO₂/largely crystalline HfO₂ with an oxide layer of 50% Al and 50% Mg, at 3.6×10¹⁴ cations/cm²", "family": "thinner and thicker dipole layers between amorphous silica and largely crystalline hafnia", "design": {"dopant": "Mg", "codopant": "Al", "share": 50, "cations": 4}, "added_cations_1e14_per_cm2": {"Al": 1.81, "Mg": 1.81}, "method": "Learned potentials made this structure. NEP89 quenched the two films, and PET-MAD relaxed them, and then, with every mass set to 25 u, melted the middle of the stack at 5000 K, held it at 3200 K for 4.5 ps, cooled it to 1400 K in 9 ps and then to 100 K, and relaxed it. r²SCAN at 500 eV (PAW, Γ point, dipole correction) then relaxed it for up to 12 steps, towards 0.12 eV/Å. Atoms tagged 0 stayed where the potentials put them, and those tagged 2 moved as one body. The undoped stacks' and crystalline oxides' values were calculated beforehand in the DFT code, with the same PAW files. A threshold shift is the vacuum step of a blank, which is the same stack with a layer of HfO₂, less this stack's. The blank's layer has as many cations as this one. What HSE06 adds to the blank is taken from a blank with eight. No cell was tested for whether bonds still join the silica to the hafnia.", "check_against_measurements": "At this dose the method failed its check. With La, Al and Y, mean shifts from the blank were 0.165 V off, where predicting no shift gives 0.166, though the three came out in the measured order. From the stack with no layer, which wasn't the check's zero, they were 0.05 V off. The measured values were interpolated or scaled from other doses, and the other elements and quantities are unchecked at this one. Measured with Al alone, in other stacks: +40 mV for each 10¹⁴/cm² (Suarez-Segovia et al., IEEE Electron Device Letters), and +0.12 V for 0.56 nm of its oxide (Zheng et al., IEEE Transactions on Electron Devices, 2022). Measured with Mg alone, in other stacks: −0.2 V (Ritzenthaler et al., ICICDT 2015) and −0.5 V (Sato et al., VLSI Symposium 2008), both at unknown doses.", "limits": "There is no silicon channel, gate metal or fixed charge, and the layer was put at the interface by hand. The potentials have no explicit long-range electrostatics. PET-MAD's energies favour large dipoles more than r²SCAN's do, so it probably exaggerates differences between layers. The slab's free faces can set its gap. The melt's height is fixed by an assumed volume for each oxide, which the added thickness mostly repeats.", "note": "This is one small glass. Its step scatters from glass to glass by 0.6 to 1.2 V, depending on the layer, so only the mean of many is a prediction. A state's shares are as the DFT code divides it among the atoms, and another division would give other shares.", "zero_of_the_shifts": "The blank only adds HfO₂ to HfO₂, which should shift nothing, yet its vacuum step lies 0.21 ± 0.05 V from that of the stack with no layer, for an unknown cause. So the zero of these shifts is unsure by about that much, and those from the blank were mostly more negative than the measured ones. This layer's mean shift is negative from the blank and positive from the stack with no layer, so the calculation doesn't show which way it moves a threshold.", "threshold_shift_of_all_cells_V": {"mean": -0.054, "standard_error": 0.075, "cells": 126, "mean_from_the_stack_with_no_layer": 0.156}, "r2SCAN": {"vacuum_step_hafnia_less_silica_eV": -0.638, "slab_gap_eV": 4.099, "highest_filled_state_shares": {"O": 0.95, "Si": 0.0, "Hf": 0.04, "Mg": 0.0, "Al": 0.0}, "lowest_empty_state_shares": {"O": 0.39, "Si": 0.0, "Hf": 0.6, "Mg": 0.0, "Al": 0.0}, "threshold_shift_V": -1.2, "largest_force_left_eV_per_angstrom": 0.062, "dopants": {"Al": {"effective_coordination_number": 4.03, "oxygen_bond_angstrom": 1.803, "share_of_its_oxygens_on_Si": 0.25, "share_of_its_oxygens_on_Hf": 0.75}, "Mg": {"effective_coordination_number": 4.23, "oxygen_bond_angstrom": 2.026, "share_of_its_oxygens_on_Si": 0.89, "share_of_its_oxygens_on_Hf": 0.56}}, "Si_O_Si_bridges": 42, "oxygens_on_one_Si": 12, "O_O_bonds": 0}, "structure_from_the_learned_potentials": {"cell_angstrom": [10.5, 10.5, 27.0], "elements": "O Si Si O O Si Si O O Si O O O O O O Si Si O O O O O Si O O O O O Si O O Si Si Si O O O O O Si O Si O O Si O Si O O O O O O Si Si Si O Si O Si O O O O O Si Si Si O O O O O O O Hf O O Hf Hf O Hf O Hf O O Hf O O O Hf O O Hf O Hf O O Hf O O O O Hf O O O Hf Hf O O O Hf O Hf O Hf O O O Hf O Hf O Hf O O O Hf O O Hf O O Hf O Hf O O O Hf O O Mg O Mg Al O Al O O O", "tags": "011101101001001000001100111100000101100011010011010001100011010011011000122121121211212112122221111211222212211222212111211221121211122122112122111111111", "positions_angstrom": [[3.617, 1.126, 7.186], [1.37, 1.515, 10.593], [8.344, 1.371, 11.678], [8.245, 0.894, 10.125], [2.63, 7.328, 5.359], [5.897, 6.543, 12.413], [1.848, 4.491, 11.02], [6.095, 4.151, 5.596], [5.475, 9.598, 14.137], [1.507, 3.139, 5.982], [9.418, 0.23, 5.813], [1.363, 7.745, 9.623], [2.141, 4.634, 5.743], [0.182, 6.115, 5.805], [5.925, 3.108, 10.106], [10.441, 2.784, 5.649], [6.279, 2.517, 5.786], [1.749, 6.162, 6.135], [7.219, 9.412, 6.664], [8.988, 1.961, 7.736], [1.852, 0.186, 11.356], [9.847, 1.415, 12.235], [2.459, 2.173, 5.085], [8.832, 9.543, 6.765], [6.6, 5.182, 11.901], [3.829, 9.087, 10.23], [6.926, 7.454, 13.255], [4.305, 0.646, 12.047], [9.32, 8.074, 6.369], [2.61, 7.685, 8.454], [4.846, 8.746, 6.126], [6.202, 2.205, 7.385], [6.778, 5.261, 6.586], [6.617, 8.494, 14.487], [9.443, 6.507, 6.741], [0.279, 1.219, 9.484], [8.044, 3.015, 11.655], [1.699, 2.822, 7.576], [9.465, 6.393, 8.372], [7.808, 2.2, 5.334], [10.283, 6.108, 12.438], [5.5, 7.281, 11.035], [3.26, 8.761, 5.902], [3.034, 8.955, 12.834], [5.09, 1.649, 5.069], [9.194, 1.832, 6.111], [2.837, 1.765, 9.735], [3.305, 9.946, 11.587], [9.324, 9.931, 8.264], [0.996, 5.073, 9.756], [3.969, 6.852, 8.768], [2.619, 8.9, 7.38], [6.53, 4.688, 8.086], [9.825, 6.61, 10.964], [6.557, 3.613, 11.608], [3.077, 2.262, 8.213], [6.088, 8.315, 7.032], [6.265, 6.781, 6.542], [0.197, 6.501, 9.547], [1.219, 2.976, 11.291], [3.602, 1.123, 5.555], [3.406, 4.331, 11.063], [8.343, 5.433, 6.242], [1.749, 6.509, 7.742], [7.268, 0.665, 12.62], [9.801, 4.712, 13.121], [5.746, 3.326, 8.463], [9.314, 0.899, 8.923], [4.873, 7.89, 9.731], [5.972, 8.356, 8.664], [3.092, 10.142, 5.052], [4.138, 3.494, 8.313], [4.388, 2.44, 17.484], [0.357, 7.818, 19.924], [0.406, 9.569, 21.879], [0.31, 7.88, 16.447], [1.772, 9.567, 20.404], [2.92, 8.448, 15.658], [9.645, 0.152, 16.482], [7.02, 2.56, 20.423], [1.998, 7.843, 17.437], [5.609, 0.815, 19.934], [8.425, 1.734, 16.33], [3.972, 6.885, 17.429], [9.612, 4.311, 21.515], [2.458, 6.064, 14.738], [8.464, 9.565, 21.945], [10.011, 8.791, 14.962], [10.368, 7.248, 13.569], [8.132, 4.31, 20.136], [6.474, 1.083, 15.877], [7.02, 6.061, 20.422], [3.207, 9.565, 21.939], [8.466, 6.064, 21.944], [1.771, 2.566, 20.402], [4.451, 9.621, 17.561], [5.691, 1.067, 13.82], [8.038, 9.063, 14.917], [1.435, 5.642, 12.215], [7.024, 9.562, 20.418], [2.038, 0.863, 16.325], [3.889, 1.456, 14.807], [5.65, 2.56, 21.895], [5.605, 4.31, 19.936], [1.77, 6.067, 20.404], [2.886, 7.817, 20.12], [6.882, 9.62, 18.278], [8.135, 7.812, 20.131], [9.61, 7.813, 21.514], [5.7, 4.151, 17.815], [6.544, 6.013, 18.241], [5.606, 7.806, 19.936], [8.465, 2.56, 21.948], [9.613, 0.814, 21.513], [5.651, 6.059, 21.895], [0.971, 4.722, 14.779], [0.355, 4.316, 19.923], [5.549, 0.702, 17.735], [10.231, 4.933, 16.24], [1.557, 6.012, 18.278], [0.408, 2.566, 21.88], [4.276, 6.331, 15.488], [6.973, 2.616, 18.07], [4.354, 4.314, 21.517], [5.65, 9.563, 21.886], [2.707, 10.132, 14.729], [1.577, 9.583, 18.319], [2.889, 0.815, 20.118], [2.152, 3.852, 16.271], [4.354, 7.813, 21.517], [0.983, 2.931, 14.069], [9.815, 2.536, 17.562], [0.612, 0.836, 17.757], [2.885, 4.319, 20.121], [0.406, 6.064, 21.881], [5.692, 7.971, 17.834], [0.36, 0.82, 19.923], [4.355, 0.813, 21.515], [0.848, 10.003, 14.255], [1.707, 2.49, 18.363], [8.137, 0.813, 20.128], [0.695, 4.197, 17.777], [3.208, 2.566, 21.931], [3.208, 6.068, 21.936], [4.136, 2.53, 11.255], [5.95, 7.63, 15.747], [2.7, 7.027, 13.032], [9.905, 2.814, 13.345], [4.593, 6.418, 13.36], [3.077, 2.324, 16.248], [5.173, 4.682, 15.996], [8.72, 2.512, 14.63], [5.569, 2.868, 12.648]]}, "structure_after_r2SCAN": {"cell_angstrom": [10.5, 10.5, 27.0], "elements": "O Si Si O O Si Si O O Si O O O O O O Si Si O O O O O Si O O O O O Si O O Si Si Si O O O O O Si O Si O O Si O Si O O O O O O Si Si Si O Si O Si O O O O O Si Si Si O O O O O O O Hf O O Hf Hf O Hf O Hf O O Hf O O O Hf O O Hf O Hf O O Hf O O O O Hf O O O Hf Hf O O O Hf O Hf O Hf O O O Hf O Hf O Hf O O O Hf O O Hf O O Hf O Hf O O O Hf O O Mg O Mg Al O Al O O O", "tags": "011101101001001000001100111100000101100011010011010001100011010011011000122121121211212112122221111211222212211222212111211221121211122122112122111111111", "positions_angstrom": [[3.617, 1.126, 7.186], [1.37, 1.447, 10.581], [8.43, 1.259, 11.624], [8.248, 0.865, 10.069], [2.63, 7.328, 5.359], [6.006, 6.423, 12.275], [1.919, 4.418, 10.961], [6.095, 4.151, 5.596], [5.626, 9.394, 14.053], [1.507, 3.139, 5.982], [9.418, 0.23, 5.813], [1.361, 7.735, 9.615], [2.141, 4.634, 5.743], [0.182, 6.115, 5.805], [5.974, 3.007, 10.071], [10.441, 2.784, 5.649], [6.279, 2.517, 5.786], [1.749, 6.162, 6.135], [7.219, 9.412, 6.664], [8.988, 1.961, 7.736], [1.887, 0.117, 11.331], [9.967, 1.295, 12.09], [2.459, 2.173, 5.085], [8.832, 9.543, 6.765], [6.68, 5.061, 11.747], [3.823, 9.066, 10.13], [7.086, 7.325, 13.052], [4.354, 0.512, 12.031], [9.32, 8.074, 6.369], [2.61, 7.685, 8.454], [4.846, 8.746, 6.126], [6.202, 2.205, 7.385], [6.778, 5.261, 6.586], [6.802, 8.294, 14.342], [9.443, 6.507, 6.741], [0.321, 1.161, 9.428], [8.117, 2.894, 11.657], [1.699, 2.822, 7.576], [9.465, 6.393, 8.372], [7.808, 2.2, 5.334], [10.38, 5.965, 12.424], [5.505, 7.21, 10.971], [3.26, 8.761, 5.902], [3.144, 8.775, 12.692], [5.09, 1.649, 5.069], [9.194, 1.832, 6.111], [2.852, 1.712, 9.719], [3.33, 9.861, 11.52], [9.324, 9.931, 8.264], [1.087, 5.058, 9.711], [3.969, 6.852, 8.768], [2.619, 8.9, 7.38], [6.53, 4.688, 8.086], [9.889, 6.488, 10.966], [6.626, 3.476, 11.563], [3.077, 2.262, 8.213], [6.088, 8.315, 7.032], [6.265, 6.781, 6.542], [0.23, 6.462, 9.534], [1.21, 2.943, 11.202], [3.602, 1.123, 5.555], [3.47, 4.207, 11.041], [8.343, 5.433, 6.242], [1.749, 6.509, 7.742], [7.408, 0.489, 12.561], [9.923, 4.545, 13.068], [5.746, 3.326, 8.463], [9.338, 0.894, 8.902], [4.875, 7.87, 9.703], [5.972, 8.356, 8.664], [3.092, 10.142, 5.052], [4.138, 3.494, 8.313], [4.726, 2.114, 17.419], [0.741, 7.449, 19.742], [0.79, 9.2, 21.697], [0.545, 7.576, 16.339], [2.156, 9.199, 20.222], [3.181, 8.168, 15.49], [9.891, -0.174, 16.372], [7.405, 2.192, 20.241], [2.265, 7.487, 17.246], [5.993, 0.447, 19.752], [8.707, 1.457, 16.227], [4.288, 6.551, 17.255], [9.996, 3.943, 21.333], [2.694, 5.791, 14.716], [8.848, 9.196, 21.762], [10.205, 8.616, 14.951], [10.495, 7.08, 13.557], [8.516, 3.942, 19.954], [6.757, 0.796, 15.747], [7.405, 5.693, 20.24], [3.591, 9.197, 21.757], [8.85, 5.696, 21.762], [2.156, 2.198, 20.22], [4.769, 9.271, 17.418], [5.876, 0.883, 13.805], [8.222, 8.866, 14.766], [1.539, 5.532, 12.192], [7.408, 9.194, 20.236], [2.294, 0.535, 16.211], [4.123, 1.234, 14.795], [6.035, 2.192, 21.713], [5.989, 3.942, 19.754], [2.154, 5.699, 20.222], [3.271, 7.449, 19.938], [7.216, 9.259, 18.083], [8.519, 7.444, 19.949], [9.995, 7.445, 21.332], [6.054, 3.799, 17.639], [6.894, 5.662, 18.054], [5.99, 7.438, 19.754], [8.849, 2.192, 21.766], [9.997, 0.446, 21.331], [6.035, 5.69, 21.713], [1.204, 4.464, 14.659], [0.739, 3.947, 19.741], [5.86, 0.329, 17.598], [10.479, 4.613, 16.136], [1.91, 5.643, 18.101], [0.792, 2.198, 21.698], [4.573, 5.961, 15.349], [7.352, 2.275, 17.9], [4.738, 3.946, 21.335], [6.034, 9.194, 21.704], [2.965, 9.874, 14.612], [1.915, 9.229, 18.145], [3.273, 0.446, 19.936], [2.413, 3.539, 16.103], [4.738, 7.445, 21.335], [1.165, 2.716, 13.874], [10.144, 2.184, 17.447], [0.899, 0.467, 17.624], [3.269, 3.951, 19.938], [0.791, 5.696, 21.699], [6.018, 7.609, 17.661], [0.744, 0.452, 19.74], [4.739, 0.445, 21.333], [1.083, 9.736, 14.188], [2.083, 2.128, 18.151], [8.522, 0.445, 19.946], [0.997, 3.854, 17.619], [3.592, 2.197, 21.749], [3.592, 5.699, 21.754], [4.171, 2.401, 11.301], [6.21, 7.323, 15.558], [2.824, 6.892, 13.086], [10.054, 2.675, 13.227], [4.746, 6.242, 13.262], [3.31, 2.011, 16.295], [5.496, 4.319, 15.826], [8.938, 2.292, 14.547], [5.666, 2.728, 12.623]]}, "run_times": ["melt and quench of 2 cells with the learned potential PET-MAD, 64 runs (153 atoms): 1,910 to 5,342 s each on 4 vCPUs (AMD EPYC, Intel Xeon).", "r²SCAN relaxation, 128 runs (153 atoms): 105 to 599 s each on 16 vCPUs (AMD EPYC, Intel Xeon).", "HSE06 single point, 3 runs (153 atoms): 315 to 392 s each on 16 vCPUs (AMD EPYC)."]}